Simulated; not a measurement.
{"material": "amorphous Al₅₃La₃₈Zr₉ oxide", "nominal_atomic_percent": {"Al": 20.83, "La": 14.93, "O": 60.71, "Zr": 3.54}, "how_its_cells_were_made": "The learned potential PET-MAD-S 1.6 cooled 6 melts of about 100 atoms (starting temperature 3700 to 4100 K) at 80 to 91 K/ps, with its pressure corrected to DFT's, to 45% of their starting temperature, and then to 300 K in a few ps. VASP, in r²SCAN+rVV10 without spin, then relaxed each glass's atoms and volume at 0 K. Springs kept the hot anions from pairing. So fast a quench leaves more disorder than a real glass has, and the composition may really crystallise or unmix.", "cell": "Number 5 of 6. One cell's values scatter about the glass's.", "atoms_in_the_cell": {"Al": 21, "La": 15, "O": 62, "Zr": 4}, "structure": {"method": "A learned potential's quench, last relaxed in r²SCAN+rVV10 by our DFT code.", "cubic_cell_side_angstrom": 11.057, "positions_angstrom": {"Al": [[5.99, 0.49, 10.82], [0.6, 9.89, 0.72], [8.22, 6.83, 7.27], [4.45, 9.43, 5.24], [2.68, 4.29, 4.66], [1.03, 2.14, 0.17], [6.04, 1.08, 2.49], [2.04, 7.36, 4.74], [0.8, 8.74, 9.05], [10.11, 9.2, 6.49], [10.63, 4.64, 0.5], [5.32, 0.86, 5.47], [2.46, 9.12, 7.03], [1.06, 5.58, 9.0], [3.65, 3.2, 1.85], [8.38, 4.5, 9.43], [4.22, 2.97, 7.1], [1.79, 7.57, 1.21], [0.22, 6.48, 6.47], [6.66, 7.41, 4.49], [10.94, 10.92, 3.63]], "La": [[3.0, 0.62, 9.35], [8.95, 0.94, 1.39], [8.26, 0.33, 5.14], [9.89, 0.58, 8.74], [4.21, 6.36, 2.58], [4.28, 6.39, 7.18], [9.18, 7.86, 10.58], [10.62, 3.62, 3.49], [7.0, 3.92, 4.91], [7.29, 4.92, 1.39], [1.75, 1.42, 5.99], [6.4, 9.51, 8.08], [10.05, 7.6, 3.08], [3.1, 10.83, 2.51], [4.05, 4.24, 10.05]], "O": [[10.35, 9.81, 4.86], [3.23, 5.98, 4.91], [6.84, 1.66, 0.96], [6.31, 1.7, 4.28], [9.16, 5.26, 10.75], [1.16, 3.63, 5.2], [4.37, 1.78, 2.48], [8.78, 10.15, 7.13], [2.87, 2.56, 8.05], [7.44, 10.95, 2.9], [5.02, 10.16, 9.98], [6.14, 10.36, 5.81], [0.16, 5.05, 7.51], [1.78, 7.36, 6.72], [0.41, 6.56, 4.72], [4.02, 0.06, 4.68], [8.06, 7.31, 1.44], [5.3, 4.12, 7.81], [6.84, 6.92, 6.17], [0.45, 9.53, 7.49], [5.08, 1.83, 9.88], [7.99, 9.87, 0.42], [9.75, 7.45, 6.55], [7.3, 0.6, 9.38], [9.0, 2.91, 8.96], [8.45, 5.19, 7.84], [2.7, 4.19, 2.92], [1.25, 0.51, 0.9], [7.82, 2.46, 6.71], [2.32, 9.23, 0.72], [6.8, 4.03, 9.98], [2.7, 2.75, 0.41], [0.12, 7.93, 0.94], [5.18, 8.3, 4.06], [0.7, 1.54, 9.61], [9.83, 1.24, 3.57], [8.12, 3.54, 2.9], [0.22, 7.13, 9.21], [10.45, 5.42, 2.05], [3.89, 3.26, 5.43], [2.78, 5.54, 8.64], [7.93, 7.86, 8.64], [4.88, 4.39, 1.29], [10.91, 9.79, 10.15], [0.85, 4.62, 10.42], [7.9, 8.41, 3.78], [10.51, 1.69, 6.73], [2.54, 8.9, 9.0], [2.72, 10.88, 7.26], [1.4, 0.6, 3.85], [5.31, 8.0, 1.12], [6.41, 5.87, 3.6], [5.12, 7.33, 9.19], [2.63, 9.01, 5.09], [3.03, 6.67, 0.38], [10.67, 2.88, 0.98], [5.39, 10.72, 1.45], [4.33, 8.73, 6.89], [9.27, 4.37, 5.31], [2.1, 7.52, 2.92], [5.31, 1.56, 7.08], [10.58, 10.04, 2.16]], "Zr": [[6.71, 2.41, 8.58], [4.11, 8.3, 10.51], [9.78, 3.54, 7.01], [6.91, 9.09, 1.92]]}}, "density": {"method": "The volume that VASP's r²SCAN+rVV10 gave after the learned potential's quench.", "known_error": "It was 4% from the measured density (root mean square) in 45 oxide glasses and dense films.", "g_per_cm3": 4.92}, "thermal_conductivity": {"method": "Calculated by the harmonic theory of Allen and Feldman, in r²SCAN+rVV10 without spin, by our plane-wave PAW DFT code. That relaxed the cell's atoms again at its volume, to 0.003 eV/Å, and found its force constants by perturbation theory, at 500 eV and Γ. They were interpolated to 4×4×4 wavevectors, with the long-ranged forces of the Born charges. A mode's diffusivity sums its couplings to the others by the heat flux, and we gave that sum's delta function a Gaussian's standard deviation of 1.2 meV, which is four spacings of the lower half of the modes. The modes have Bose–Einstein statistics, and the structure is frozen at every temperature. Anharmonicity, the long free paths of sound waves, any electrons' heat and a film's interfaces are left out.", "known_error": "It usually reads low, and it failed its check on films. For about 55 bulk oxide glasses at room temperature, it gave a median 0.8 of the measured value, and 0.65 to 1.1 for eight in ten. About a quarter of those were measured as diffusivities, which we multiplied by our own heat capacities. For 19 oxide and nitride films the median was 0.8 too, but that range was 0.5 to 1.6, and it predicted the changes between one laboratory's films no better than assuming none. In–Zn and In–Ga–Zn oxides read 0.45 to 0.75, and no oxide of Hf or Zr could be checked. Other temperatures are nearly unchecked, and the cold values can be much lower still, as Si₃N₄'s was at 100 K.", "at_300_k_w_per_m_k": 0.855, "along_x_y_and_z_at_300_k_w_per_m_k": [0.797, 0.802, 0.966], "by_temperature_w_per_m_k": {"100 K": 0.401, "150 K": 0.573, "200 K": 0.7, "250 K": 0.79, "300 K": 0.855, "400 K": 0.935, "500 K": 0.98, "600 K": 1.01}}, "dielectric_response": {"method": "Perturbation theory in r²SCAN+rVV10 by our DFT code, on a shifted 2×2×2 mesh, with the ions' part from the harmonic modes at Γ. One soft mode can dominate that part in a cell.", "known_error": "These weren't themselves checked against measurements. In 356 oxide cells both constants were a median 2% above those of a method in VASP, whose static constant erred by about 25% against measured oxides. That one was 1.6 to 1.8 times too high for five of nine films with much La or Zr, and only 0.4 to 0.6 of the four highest measured constants, those of Nb₂O₅, SrTa₂O₆, LaLuO₃ and a bismuth borate.", "electronic_dielectric_constant": 3.61, "static_dielectric_constant": 17.0, "mean_born_charges_e": {"Al": 2.73, "La": 4.02, "O": -2.19, "Zr": 4.63}}, "run_times": ["r²SCAN+rVV10 relaxation, perturbation theory with a field and Allen–Feldman sums in our DFT code (102 atoms): 514 s on 16 vCPUs (AMD EPYC)."]}